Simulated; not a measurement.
{"formula": "SrZrGe2O7", "space_group": "C2", "property": "Seebeck coefficient against doping and temperature", "of": {"carriers": "holes"}, "method": {"name": "Boltzmann equation at a constant relaxation time, on HSE06's bands with spin–orbit coupling, as our own script fitted them to its levels and r²SCAN's", "program": "The DFT code and BoltzTraP2 26.3.1", "known_error": "In our only tests with gaps over 1 eV in r²SCAN, on three oxides and TiCoSb, whose gaps reach 2.2 eV, it fell short of all 14 measured coefficients, typically by a third."}, "notes": ["BoltzTraP2 interpolated the bands from 197 k-points that symmetry leaves distinct, and misses further points near the edges by about 1 meV.", "Each mass is that of one parabolic band with as many holes and the same conductivity or Seebeck coefficient.", "The values without an axis are for grains of all orientations side by side. In so low a symmetry the axes are the conductivity's principal ones, which are found anew at each doping and temperature.", "While one sign of carrier conducts, the coefficient depends on how the relaxation time changes with energy, and not on its length. The second set of values has scattering in proportion to the density of states, which in doped crystals missed measurements by more, nearly always falling short, and sometimes had the wrong sign.", "Doping only moves the Fermi level in the static crystal's bands, which is crude at 10²¹ per cm³. Phonon drag and polarons are left out, and whether the crystal can be so doped or so heated isn't calculated.", "The remaining notes are on the crystal's structure and ground state.", "The gap in r²SCAN is typically 20 to 30% too narrow, by our tests."], "caution": "Some of these results are doubtful; see the notes after them.", "values": {"net_doping_per_cm3": [1e+18, 1e+19, 1e+20, 1e+21], "seebeck_coefficient_microvolt_per_K": {"300 K": [672, 475, 282, 124], "600 K": [775, 577, 380, 190], "900 K": [821, 623, 425, 229]}, "seebeck_coefficient_with_scattering_by_density_of_states_microvolt_per_K": {"300 K": [596, 398, 204, 38], "600 K": [699, 500, 303, 116], "900 K": [758, 560, 362, 169]}, "seebeck_coefficient_by_axis_microvolt_per_K": {"best conducting": {"300 K": [664, 466, 273, 115], "600 K": [761, 563, 366, 176], "900 K": [803, 605, 407, 210]}, "second": {"300 K": [683, 485, 291, 128], "600 K": [789, 591, 394, 206], "900 K": [842, 644, 446, 252]}, "third": {"300 K": [719, 522, 330, 174], "600 K": [820, 622, 424, 230], "900 K": [858, 660, 462, 264]}}, "conductivity_over_relaxation_time_1e18_per_ohm_m_s": {"300 K": [0.0093, 0.092, 0.9, 6.9], "600 K": [0.0054, 0.054, 0.53, 4.6], "900 K": [0.0036, 0.036, 0.35, 3.2]}, "conductivity_over_relaxation_time_by_axis_1e18_per_ohm_m_s": {"best conducting": {"300 K": [0.02, 0.2, 1.9, 14], "600 K": [0.011, 0.11, 1.0, 8.8], "900 K": [0.0065, 0.065, 0.64, 5.8]}, "second": {"300 K": [0.0055, 0.055, 0.54, 4.2], "600 K": [0.0035, 0.035, 0.35, 3.0], "900 K": [0.0025, 0.025, 0.25, 2.3]}, "third": {"300 K": [0.0024, 0.024, 0.24, 2.4], "600 K": [0.0021, 0.021, 0.21, 2.0], "900 K": [0.0017, 0.017, 0.17, 1.6]}}, "fermi_level_below_the_valence_band_top_eV": {"300 K": [-0.14, -0.08, -0.02, 0.06], "600 K": [-0.35, -0.23, -0.11, 0.02], "900 K": [-0.59, -0.42, -0.24, -0.05]}, "conductivity_mass_in_electron_masses": {"300 K": [3.0, 3.0, 3.1, 4.1], "600 K": [5.2, 5.2, 5.3, 6.1], "900 K": [7.9, 7.9, 8.0, 8.7]}, "seebeck_mass_in_electron_masses": {"300 K": [4.0, 4.0, 4.1, 4.7], "600 K": [4.4, 4.4, 4.4, 4.4], "900 K": [4.2, 4.2, 4.2, 4.1]}, "highest_power_factor_over_relaxation_time_1e10_W_per_m_K2_s": {"300 K": 11, "600 K": 17, "900 K": 17}, "doping_at_that_power_factor_per_cm3": {"300 K": 8e+20, "600 K": 1e+21, "900 K": 1e+21}, "seebeck_coefficient_at_that_power_factor_microvolt_per_K": {"300 K": 137, "600 K": 190, "900 K": 229}, "gap_of_these_bands_eV": 5.81}, "structure": {"cell": {"a": 7.211, "b": 8.888, "c": 4.859, "beta": 100.09}, "sites": [["Sr", "2a", 0, 0, 0], ["Zr", "2a", 0, 0.5952, 0], ["Ge", "4c", 0.2166, 0.2725, 0.4275], ["O", "2b", 0, 0.1961, 0.5], ["O", "4c", 0.1225, 0.7788, 0.2642], ["O", "4c", 0.1776, 0.4395, 0.2353], ["O", "4c", 0.2182, 0.6301, 0.7848]], "relaxed_in": "r²SCAN", "starting_structure": "a calculated one from the Open Quantum Materials Database"}, "ground_state": {"method": "r²SCAN", "program": "dft", "energy_above_hull_meV_per_atom": 12, "magnetic_order": "none"}, "notes_on_the_results": {"notes": ["The bands are r²SCAN's, corrected by a fit to HSE06's own levels at 56 k-points. Near the edges the fit misses a point that is left out of it by about 3 meV, on average.", "The bands have a gap of 5.81 eV, against a gap of 4.67 eV in r²SCAN with spin–orbit coupling.", "Within 0.3 eV of their top, the valence bands have maxima at Γ (one valley), at a point near k = (0.82, 0.01, −0.32) (2 valleys, 0.20 eV lower) and at a point near k = (0.21, 0.01, −0.19) (2 valleys, 0.26 eV lower). Here k is in the reciprocal axes of the conventional cell. Valleys with a barrier of under 15 meV between them count as one.", "The highest power factor is sought among the dopings of 10¹⁷ to 10²¹ per cm³ that give the coefficient the carriers' own sign, and leave the Fermi level within 0.5 eV of the gap. At 600 and 900 K it is still rising at one of those limits."]}, "run_times": {"this_property": ["r²SCAN+SOC single point with band energies, 5 runs (11 atoms, 64 k-points): from 9 s (bands at 11 k-points) to 27 s (bands at 81 k-points) on 16 vCPUs (AMD EPYC), summing to 98 s.", "Gaussian-process model of a hybrid's correction to the bands, 3 runs: 1 to 2 s each on 4 vCPUs (AMD EPYC), summing to 5 s.", "HSE06+SOC single point with band energies, 2 runs (11 atoms, 24 k-points, light settings): 70 s (bands at 20 k-points) and 1.7 min (bands at 25 k-points) on 16 vCPUs (AMD EPYC).", "BoltzTraP2, band interpolation and Boltzmann transport (11 atoms, 22 bands, 197 irreducible k-points): 10 s on 4 vCPUs (AMD EPYC).", "BoltzTraP2, band interpolation and search for valleys (11 atoms, 22 bands, 197 irreducible k-points): 3 s on 4 vCPUs (AMD EPYC).", "Together these used 73 vCPU-minutes."]}}